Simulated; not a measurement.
{"formula": "RbNH2SO3", "space_group": "Pbca", "property": "electric field gradients and quadrupole couplings", "method": {"name": "r²SCAN", "program": "dft", "known_error": "In our tests on 74 crystals, 83 quadrupole couplings of various elements lay typically 10% from the measured ones, and within 25% four times in five, though small ones can be far off."}, "notes": ["The gradients are for atoms at rest. Vzz is the tensor's principal value of largest size. A coupling is the size of eQVzz/h, for the isotope's tabulated quadrupole moment Q (Stone, IAEA, INDC(NDS)-0833, 2021). A site's number counts its element's sites in the structure's order.", "Our tests had no ²H, and no ¹⁴N in a molecule. Where water or a CH₃, NH₃ or NH₄ group turns, a measured coupling is an average, and can be far smaller.", "The remaining notes are on the crystal's structure and ground state.", "The gap in r²SCAN is typically 20 to 30% too narrow, by our tests."], "values": {"sites": {"Rb": {"Vzz_1e21_V_per_m2": -1.89, "asymmetry": 0.18, "isotope": "87Rb", "quadrupole_coupling_size_MHz": 6.11, "highest_NQR_line_MHz": 3.07}, "N": {"Vzz_1e21_V_per_m2": -8.59, "asymmetry": 0.4, "Vzz_axis": "at 67° to the line to its nearest atom, an H", "isotope": "14N", "quadrupole_coupling_size_MHz": 4.24, "highest_NQR_line_MHz": 3.61}, "H1": {"Vzz_1e21_V_per_m2": 3.28, "asymmetry": 0.12, "isotope": "2H", "quadrupole_coupling_size_MHz": 0.226, "highest_NQR_line_MHz": 0.177}, "H2": {"Vzz_1e21_V_per_m2": 3.11, "asymmetry": 0.13, "isotope": "2H", "quadrupole_coupling_size_MHz": 0.215, "highest_NQR_line_MHz": 0.168}, "S": {"Vzz_1e21_V_per_m2": 2.53, "asymmetry": 0.29, "isotope": "33S", "quadrupole_coupling_size_MHz": 4.25, "highest_NQR_line_MHz": 2.15}, "O1": {"Vzz_1e21_V_per_m2": 12.8, "asymmetry": 0.11, "isotope": "17O", "quadrupole_coupling_size_MHz": 7.93, "highest_NQR_line_MHz": 2.37}, "O2": {"Vzz_1e21_V_per_m2": 12.8, "asymmetry": 0.18, "isotope": "17O", "quadrupole_coupling_size_MHz": 7.89, "highest_NQR_line_MHz": 2.35}, "O3": {"Vzz_1e21_V_per_m2": 12.9, "asymmetry": 0.09, "isotope": "17O", "quadrupole_coupling_size_MHz": 7.96, "highest_NQR_line_MHz": 2.38}}}, "structure": {"cell": {"a": 7.396, "b": 7.793, "c": 14.524}, "sites": [["Rb", "8c", 0.1294, 0.1433, 0.0831], ["N", "8c", -0.0003, 0.5083, 0.826], ["H", "8c", 0.0821, 0.5336, 0.226], ["H", "8c", 0.0835, 0.6034, 0.8024], ["S", "8c", 0.1243, 0.1552, 0.3624], ["O", "8c", 0.0067, 0.7117, 0.6145], ["O", "8c", 0.225, 0.0912, 0.4416], ["O", "8c", 0.2461, 0.207, 0.2869]], "relaxed_in": "r²SCAN", "starting_structure": "a measured one from the Crystallography Open Database"}, "ground_state": {"method": "r²SCAN", "program": "dft", "energy_above_hull_meV_per_atom": 64, "magnetic_order": "none"}, "notes_on_the_results": {"notes": ["By Löwdin's projections, N's p orbital along the axis of Vzz holds 1.77 electrons, and the two across it 1.30 each on average. These counts move charge from anions to cations, so they compare only between sites with like neighbours, and to about 0.03 electron. In our tests such counts followed large changes of a gradient, but not always those of about 10%."]}, "run_times": {"this_property": ["r²SCAN single point with electric field gradients (64 atoms, 48 k-points): 17 s on 16 vCPUs (AMD EPYC).", "r²SCAN single point (64 atoms, 48 k-points): 31 s on 16 vCPUs (AMD EPYC).", "Together these used 13 vCPU-minutes."]}}